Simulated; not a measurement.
{"formula": "LaMg2In2", "space_group": "P4/nmm", "property": "plasma frequency and Fermi velocity", "method": {"name": "r²SCAN", "program": "The DFT code and BoltzTraP2 26.3.1", "known_error": "In our tests on 28 metals, its plasma frequencies missed the measured ones by 13% in the median and were mostly too high, most of all in the magnets Fe and FeSn, at 1.7 and 2.6 times the measured."}, "notes": ["BoltzTraP2 interpolated the bands from 528 irreducible k-points. The sums over the Fermi surface are at 300 K, without spin–orbit coupling. The plasma frequency is Drude's, unscreened. All electrons are taken to have one mean free path λ, which isn't calculated. Correlations that make electrons heavier are left out."], "caution": "The crystal's structure or ground state is in some doubt; see the notes after the results.", "structure": {"origin_choice": 2, "cell": {"a": 4.652, "c": 12.195}, "sites": [["La", "2c", 0.25, 0.25, 0.254], ["Mg", "2a", 0.75, 0.25, 0], ["Mg", "2c", 0.25, 0.25, 0.6378], ["In", "2b", 0.75, 0.25, 0.5], ["In", "2c", 0.25, 0.25, 0.859]], "relaxed_in": "r²SCAN", "starting_structure": "a calculated one from the Alexandria database"}, "values": {"plasma_frequency_eV": 3.71, "rms_fermi_velocity_1e5_m_per_s": 6.27, "resistivity_times_mean_free_path_1e-16_ohm_m2": 24.6, "lowest_plasma_frequency_eV": 2.29, "highest_plasma_frequency_eV": 4.24, "resistivity_times_mean_free_path_along_best_axis_1e-16_ohm_m2": 19.5, "resistivity_times_mean_free_path_along_worst_axis_1e-16_ohm_m2": 50.9}, "ground_state": {"method": "r²SCAN", "program": "dft", "energy_above_hull_meV_per_atom": 39, "magnetic_order": "none"}, "notes_on_the_results": {"notes": ["The plasma frequency is 4.24 eV in the ab plane and 2.29 along c, with a root mean square of 3.71. On their own k-mesh, these sums have 0.35 states per eV and atom at the Fermi level.", "The resistivity times λ is 19.5 × 10⁻¹⁶ Ω m² in the ab plane and 50.9 along c, with a harmonic mean of 24.6.", "The remaining notes are on the crystal's structure and ground state.", "The crystal lies 39 meV per atom above another structure of this formula, one from OQMD in space group I4/mmm."]}, "run_times": {"this_property": ["r²SCAN single point with band energies (10 atoms, 196 k-points, bands at 40 k-points): 25 s on 4 vCPUs (Intel Xeon).", "r²SCAN single point with band energies, 6 runs (10 atoms, 196 k-points): from 9 s (bands at 320 k-points) to 22 s (bands at 528 k-points) on 16 vCPUs, summing to 99 s.", "BoltzTraP2, band interpolation and Boltzmann transport, 4 runs (10 atoms, 6 bands): from 4 s (40 irreducible k-points) to 5 s (528 irreducible k-points) on 4 vCPUs, summing to 17 s.", "Together these used 29 vCPU-minutes."]}}